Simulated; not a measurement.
{"formula": "Ba2Hf3O8", "space_group": "C2/m", "property": "effective masses", "method": {"name": "r²SCAN without spin–orbit coupling or phonons, as the bare bands' conductivity masses, averaged over each edge's carriers at 300 K", "program": "The DFT code and BoltzTraP2 26.3.1", "known_error": "We have no test on bands as narrow as its holes', whose masses depend strongly on the functional, and whose real carriers often hop as small polarons, while in our tests the electrons' masses of 12 semiconductors were 8% off HSE06's."}, "notes": ["A carrier's mass is the harmonic mean over directions.", "The distance to the next band is the least at one k-point, among the states within 0.1 eV of the edge.", "Coordinates of k are in the reciprocal axes of the conventional cell.", "The remaining notes are on the crystal's structure and ground state.", "The gap in r²SCAN is typically 20 to 30% too narrow, by our tests."], "values": {"electron_mass_mₑ": 0.87, "electron_masses_by_direction_mₑ": {"along b": 0.47, "at 11° from a": 1.1, "at 11° from the normal to the ab plane": 2.4}, "electron_density_of_states_mass_mₑ": 1.0, "effective_density_of_conduction_states_at_300_K_per_cm3": 2.6e+19, "conduction_bottom_at": "Γ", "distance_to_the_next_conduction_band_eV": 0.34, "hole_mass_mₑ": 3.6, "hole_masses_by_direction_mₑ": {"along b": 2.5, "at 30° from the normal to the bc plane": 2.8, "at 30° from c": 12}, "hole_density_of_states_mass_mₑ": 9.0, "effective_density_of_valence_states_at_300_K_per_cm3": 6.8e+20, "valence_top_at": "near k = (0, 0.42, 0)", "distance_to_the_next_valence_band_eV": 0.01}, "structure": {"cell": {"a": 12.556, "b": 6.561, "c": 5.521, "beta": 110.33}, "sites": [["Ba", "4i", 0.2811, 0, 0.8343], ["Hf", "2a", 0, 0, 0], ["Hf", "4h", 0, 0.2616, 0.5], ["O", "4i", 0.0907, 0, 0.402], ["O", "4i", 0.3995, 0, 0.5268], ["O", "8j", 0.0947, 0.2153, 0.8855]], "relaxed_in": "r²SCAN", "starting_structure": "a calculated one from the Alexandria database"}, "ground_state": {"method": "r²SCAN", "program": "dft", "energy_above_hull_meV_per_atom": 104, "magnetic_order": "none"}, "run_times": {"this_property": ["r²SCAN single point with band energies, 5 runs (13 atoms, 48 k-points): from 8 s (bands at 78 k-points) to 16 s (bands at 320 k-points) on 16 vCPUs (AMD EPYC), summing to 63 s.", "r²SCAN single point with band energies (13 atoms, 48 k-points, bands at 1 k-point): 7 s on 4 vCPUs (AMD EPYC).", "BoltzTraP2, band interpolation and Boltzmann transport (13 atoms, 7 bands, 600 irreducible k-points): 6 s on 4 vCPUs (Intel Xeon).", "Together these used 18 vCPU-minutes."]}}